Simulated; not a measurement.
{"formula": "Gd2GeO5", "space_group": "P2_1/c", "property": "surface energy and band edges", "of": {"face": "(0 0 1)", "termination": "O (out of GdO), with Gd at 1.16 Å, Ge at 1.30 Å, half a plane of O at 1.49 Å, O at 1.89 Å, O at 2.59 Å, Gd (out of GdO) at 2.98 Å, GdO at 3.27 Å, O at 3.61 Å, O at 4.31 Å, Gd at 4.46 Å, Ge at 4.60 Å, 4 O at 4.75 Å, Ge at 4.91 Å, Gd at 5.05 Å, O at 5.20 Å, O at 5.89 Å, GdO at 6.24 Å and GdO at 6.57 Å beneath it as cut"}, "method": {"name": "r²SCAN on a slab, with HSE06 for the band edges that are marked so", "program": "dft", "known_error": "Magnets with a gap are untested, and on ten faces of other crystals ionisation energies were on average 0.8 eV too low in r²SCAN and 0.4 eV off in HSE06, and up to 1.7 and 1.1 too low."}, "notes": ["The slab was started in the crystal's magnetic order, and no other was tried at the face.", "The band edges are the crystal's own, and leave out the face's states in the gap.", "The moments are sizes, for each element's outermost atoms, however deep those lie. Each is within a sphere whose radius is about 0.4 of its atom's shortest bond, so a change in that bond at the face changes the value by that alone.", "The cut isn't flat, but goes round some atoms.", "The cut breaks 21.2 Gd–O (2.29 to 2.79 Å) bonds per nm², for the two new faces together.", "The slab's atoms weren't shaken in DFT, so any distortion that orders the orbitals at the face may have been missed. In our tests with a U on six faces whose ions have a choice of orbitals, shaking lowered two surface energies, by 12 and 23%.", "The slab is bare and stoichiometric. A learned potential (PET-OMat, with Tb for Gd) chose its cut and starting positions, from which r²SCAN relaxed it, with its middle held. A reconstruction may have been missed.", "The remaining notes are on the crystal's structure and ground state.", "The gap in r²SCAN is typically 20 to 30% too narrow, by our tests.", "r²SCAN can choose the wrong magnetic order, or give one to a crystal that really has none."], "caution": "Some of these results are doubtful; see the notes after them.", "values": {"surface_energy_J_per_m2": 0.94, "ionisation_energy_eV": 7.59, "electron_affinity_eV": 3.07, "ionisation_energy_hse06_eV": 8.38, "electron_affinity_hse06_eV": 2.75, "gap_at_face_eV": 3.69, "filled_surface_states_above_valence_top_eV": 0.83, "tensile_surface_stress_averaged_over_directions_N_per_m": 1.6, "outer_atoms_move_out_from_slab_middle_A": {"O": -0.02}, "moment_within_spheres_of_topmost_atoms_μB": {"Gd": 6.79}, "their_moment_within_spheres_in_the_crystal_μB": {"Gd": 6.86}}, "structure": {"cell": {"a": 9.333, "b": 7.087, "c": 6.841, "beta": 104.98}, "sites": [["Gd", "4e", 0.0256, 0.127, 0.2313], ["Gd", "4e", 0.3671, 0.1356, 0.0446], ["Ge", "4e", 0.3018, 0.5911, 0.0232], ["O", "4e", 0.1099, 0.635, 0.9928], ["O", "4e", 0.1105, 0.1171, 0.9332], ["O", "4e", 0.2848, 0.0816, 0.3275], ["O", "4e", 0.3908, 0.7034, 0.494], ["O", "4e", 0.39, 0.0599, 0.7194]], "relaxed_in": "r²SCAN", "starting_structure": "a calculated one from the Materials Project", "slab": {"atoms": 96, "thickness_A": 19.8, "surface_cell": {"a": 7.09, "b": 9.33, "gamma": 90.0}}}, "ground_state": {"method": "r²SCAN", "program": "dft", "energy_above_hull_meV_per_atom": 0, "magnetic_order": "antiferromagnetic", "kind_of_order_is_decided_in_this_method": false}, "notes_on_the_results": {"notes": ["The surface stress isn't converged with thickness: a thinner slab gives 1.4 N/m.", "The remaining notes are on the crystal's structure and ground state.", "The magnetic order is undecided, since the lowest states are too close to rank with confidence."]}, "run_times": {"this_property": ["The learned potential PET-OMat, first guess at the structure, which DFT may not use (32 atoms): 10 s on 4 vCPUs (Intel Xeon).", "The learned potential PET-OMat, screening and relaxations of candidate slabs, 4 runs: from 1.7 min (at most 96 atoms, 1 face) to 11 min (at most 200 atoms, 5 faces) on 16 vCPUs, summing to 25 min.", "r²SCAN relaxation in a fixed cell, 6 runs (spin-polarised, cell with vacuum): from 11 min (64 atoms, 9 k-points, 6 steps) to 58 min (96 atoms, 6 k-points, 8 steps) on 16 vCPUs (AMD EPYC), summing to 2.6 h.", "r²SCAN single point, 12 runs (spin-polarised): from 41 s (32 atoms, 3×3×3 k-mesh) to 13 min (96 atoms, 9 k-points, cell with vacuum) on 16 vCPUs (AMD EPYC), summing to 48 min.", "r²SCAN single point with band energies, 4 runs (spin-polarised): from 43 s (32 atoms, 18 k-points, bands at 1 k-point) to 32 min (96 atoms, 9 k-points, bands at 17 k-points, cell with vacuum) on 16 vCPUs (AMD EPYC), summing to 86 min.", "r²SCAN single point with band energies (32 atoms, 12 k-points, bands at 1 k-point, spin-polarised): 87 s on 4 vCPUs (AMD EPYC).", "HSE06 single point with band energies (32 atoms, 12 k-points, bands at 2 k-points, spin-polarised): 4.8 min on 16 vCPUs (AMD EPYC).", "HSE06 single point, unfinished (64 atoms, 4 k-points, spin-polarised, cell with vacuum): 5.0 h on 16 vCPUs (AMD EPYC).", "HSE06 single point, 2 runs (64 atoms, 4 k-points, spin-polarised, cell with vacuum): 57 to 63 min each on 32 vCPUs (AMD EPYC).", "Together these used 230 vCPU-hours.", "These runs were for 3 cuts of its faces together."]}}